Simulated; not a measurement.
{"formula": "Sr2PdGaN", "space_group": "P2_1/m", "property": "relaxed structure and formation energy", "method": {"name": "r²SCAN", "program": "dft", "known_error": "On compounds other than oxides and halides in our tests, it missed measured formation enthalpies by 0.06 eV per atom and volumes by 1.6% on average. Its competing phases and elements may have used any of our builds. Put on one zero, their energies agreed within 0.13 meV per atom in nine of ten, but about one magnetic run in fifty ended in another state."}, "notes": ["The hull is built from a list of measured and predicted phases of these elements, in the same method. Most of those were relaxed by a learned potential and then loosely by DFT, which in a few left the potential's cell as it was.", "In our tests the cohesive energies of 22 transition metals missed by 0.4 eV per atom on average, and a compound carries its elements' errors in proportion.", "The states at the Fermi level are averaged over about 0.1 eV.", "A label such as Sr1 counts that element's sites, in the structure's order.", "Our list of phases has no other structure of this formula, so none was compared."], "values": {"formation_energy_eV_per_atom": -0.71, "energy_above_hull_meV_per_atom": 48, "cohesive_energy_eV_per_atom": 3.77, "band_gap_eV": 0.0, "states_at_fermi_level_per_eV_per_atom": 0.3, "unenhanced_sommerfeld_coefficient_mJ_per_K2_per_mol_of_atoms": 0.7, "density_g_per_cm3": 5.28, "volume_Å3_per_atom": 22.97, "magnetic_order": "none", "dimensions_of_bonding": 3, "is_polar": false, "nearest_neighbours_Å": {"Ga–N": 1.89, "Pd–Ga": 2.42, "Sr–N": 2.54}, "neighbours": {"Sr1": "2 N at 2.71 Å (95° apart), 3 Ga (2 at 3.25 and 1 at 3.33 Å) and 3 Pd (1 at 3.29 and 2 at 3.32 Å)", "Sr2": "3 N (1 at 2.54 and 2 at 2.71 Å), 3 Ga (2 at 3.29 and 1 at 3.42 Å), 3 Pd (2 at 3.43 and 1 at 3.64 Å) and 3 Sr (1 at 3.64 and 2 at 3.67 Å)", "Pd": "2 Ga at 2.42 Å (112° apart) and 7 Sr at 3.29 to 3.69 Å", "Ga": "1 N at 1.89 Å, 2 Pd at 2.42 Å and 6 Sr at 3.25 to 3.42 Å", "N": "1 Ga at 1.89 Å and 5 Sr (1 at 2.54 and 4 at 2.71 Å) [NGaSr₅ octahedron, angles 84 to 96°]"}, "lowest_mixture_of_other_formulas": [{"formula": "Sr3Pd3Ga2", "space_group": "Pnma", "share_of_atoms": 0.533, "formation_energy_eV_per_atom": -0.717, "structure_is_from": "Alexandria"}, {"formula": "Sr3GaN3", "space_group": "P6_3/m", "share_of_atoms": 0.467, "formation_energy_eV_per_atom": -0.805, "structure_is_from": "the Materials Project"}], "energy_above_that_mixture_meV_per_atom": 48}, "structure": {"cell": {"a": 6.89, "b": 4.016, "c": 8.807, "beta": 109.5}, "sites": [["Sr", "2e", 0.1805, 0.25, 0.3734], ["Sr", "2e", 0.2053, 0.25, 0.9665], ["Pd", "2e", 0.6817, 0.25, 0.308], ["Ga", "2e", 0.527, 0.25, 0.7433], ["N", "2e", 0.817, 0.25, 0.8331]], "relaxed_in": "r²SCAN", "before_relaxation": {"source": "a calculated one from the Alexandria database", "space_group": "P2_1/m", "cell": {"a": 7.093, "b": 3.94, "c": 8.907, "beta": 109.66}, "sites": [["Sr", "2e", 0.1826, 0.25, 0.3761], ["Sr", "2e", 0.2005, 0.25, 0.9633], ["Pd", "2e", 0.6896, 0.25, 0.3072], ["Ga", "2e", 0.5321, 0.25, 0.746], ["N", "2e", 0.8165, 0.25, 0.8347]]}}, "notes_on_the_results": {"notes": ["DFT reaches this structure both by itself and after a learned potential has taken the relaxation's first steps. No distortion of lower symmetry was looked for, except any that an order of spins or orbitals brings, so the crystal may be unstable against one.", "Through its 2 N, Sr1 shares an edge with 1 Sr, and corners with 6 Sr (Sr–N–Sr 94 to 177°). Through its 3 N, Sr2 shares edges with 3 Sr, and corners with 6 Sr (Sr–N–Sr 94 to 177°). That count leaves out Pd and Ga.", "The formation energy is relative to fcc Sr (ferromagnetic in r²SCAN, unlike the real metal; the moments lower that metal by about 8 meV per Sr atom), fcc Pd (ferromagnetic in r²SCAN, unlike the real metal; the moments lower that metal by about 10 meV per Pd atom), α-Ga and N₂ molecules.", "No moments survive from a start with parallel spins.", "It has no gap, as the valence and conduction bands overlap, by at least 0.66 eV."]}, "run_times": {"relaxation_and_ground_state": ["The learned potential PET-MAD, first guess at the structure, which DFT may not use (10 atoms): 14 s on 4 vCPUs (AMD EPYC).", "r²SCAN single point, 3 runs (10 atoms): from 14 s (144 k-points, light settings) to 16 s (36 k-points, spin-polarised) on 4 vCPUs (AMD EPYC), summing to 45 s.", "r²SCAN single point, 2 runs (10 atoms): 9 s (144 k-points, spin-polarised, light settings) and 14 s (384 k-points) on 16 vCPUs (AMD EPYC).", "r²SCAN relaxation, 3 runs (10 atoms): from 10 s (60 k-points, 6 steps) to 23 s (384 k-points, 5 steps) on 16 vCPUs (AMD EPYC), summing to 48 s.", "r²SCAN single point with band energies, 3 runs (10 atoms, 200 k-points): from 10 s (bands at 30 k-points) to 15 s (bands at 306 k-points) on 16 vCPUs (AMD EPYC), summing to 37 s.", "Together these used 33 vCPU-minutes."]}}